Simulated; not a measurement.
{"formula": "Bi2ZnB2O7", "space_group": "Pba2", "property": "relaxed structure and ground state", "method": {"name": "r²SCAN+D4", "program": "dft", "in_general": "The crystal is relaxed with density functional theory in a plane-wave PAW code, using r²SCAN+D4, with spin. That is r²SCAN, a meta-GGA functional, with the D4 correction for dispersion forces. DFT starts from a learned potential's guess (PET-MAD or PET-OMat) where that lies near the starting structure, and from the starting structure too where the guess goes far. A few collinear magnetic orders are tried wherever a moment survives, and the relaxation keeps the starting symmetry unless such an order lowers it. All this is at 0 K, for perfectly ordered crystals, without zero-point energy, spin–orbit coupling or a Hubbard U. D4 adds an attraction between pairs of atoms, whose strength goes by their elements, their numbers of neighbours and their estimated charges, and a term for triples. For many elements the pairs' strength can change abruptly with the number of neighbours, which put steps of up to 40 meV per atom in the energies of their measured crystals as we scaled the cells. Such steps turned up with Be, Na, Mg, K, Ca, Cr, Mn, Fe, Co, Ni, Rb, Sr, Tc, Ru, Pd, In, Sn, Cs, Ba, Eu, Re, Os, Tl and Pb, though seldom with some of them. Smaller ones, of up to about 7 meV per atom, also turned up with some of the other elements, most often Mo and W.", "caveats": ["Spin–orbit coupling, which is left out, may narrow this gap. In our tests on 266 insulators with bismuth, pooled over methods from PBE and r²SCAN to hybrids and G₀W₀, it took 0.45 eV off the gap in the median, and up to 1.7."]}, "values": {"volume_Å3_per_atom": 12.07, "density_g_per_cm3": 7.08, "formation_energy_eV_per_atom": -1.976, "band_gap_eV": 2.96, "least_direct_gap_eV": 3.16, "magnetic_order": "none"}, "structure": {"cell": {"a": 10.798, "b": 10.954, "c": 4.896}, "sites": [["Bi", "4c", 0.0146, 0.1865, 0], ["Bi", "4c", 0.1798, 0.5312, -0.0024], ["Zn", "4c", 0.2406, 0.2588, 0.5095], ["B", "4c", 0.0151, 0.6273, 0.4557], ["B", "4c", 0.1161, 0.9798, 0.4963], ["O", "2a", 0, 0, 0.6212], ["O", "2b", 0, 0.5, 0.3652], ["O", "4c", 0.0212, 0.641, 0.7518], ["O", "4c", 0.0859, 0.2974, 0.3316], ["O", "4c", 0.1309, 0.6722, 0.3134], ["O", "4c", 0.1345, 0.022, 0.2401], ["O", "4c", 0.1984, 0.9153, 0.6452], ["O", "4c", 0.1998, 0.1742, 0.8429]], "relaxed_in": "r²SCAN+D4", "starting_structure": "a measured one from the Crystallography Open Database", "before_relaxation": {"space_group": "Pba2", "cell": {"a": 10.823, "b": 11.016, "c": 4.884}, "sites": [["Bi", "4c", 0.0155, 0.1881, 0], ["Bi", "4c", 0.1813, 0.5331, 0.002], ["Zn", "4c", 0.2403, 0.2593, 0.5101], ["B", "4c", 0.0143, 0.626, 0.4534], ["B", "4c", 0.1162, 0.9792, 0.4934], ["O", "2a", 0, 0, 0.6204], ["O", "2b", 0, 0.5, 0.3654], ["O", "4c", 0.0214, 0.6423, 0.7556], ["O", "4c", 0.0863, 0.3003, 0.3263], ["O", "4c", 0.1303, 0.672, 0.3135], ["O", "4c", 0.1362, 0.0229, 0.2442], ["O", "4c", 0.1957, 0.912, 0.6478], ["O", "4c", 0.1997, 0.1749, 0.8457]]}}, "measured": ["Measured at an unlisted temperature: a = 10.823 Å, b = 11.016 Å and c = 4.884 Å (Li et al., Crystal Growth & Design, 2009; COD 4509555). The relaxed volume is 0.6% smaller. In the measured cell, the relaxed fractional coordinates put every atom within 0.05 Å of its measured place."], "notes_on_the_results": {"notes": ["Relaxed Bi₂ZnB₂O₇: space group Pba2, 48 atoms in the primitive cell, 12.07 Å³ per atom, 7.08 g/cm³", "Neighbours: Bi1 has 8 O at 2.15 to 3.09 Å [2 more O at 3.57 to 3.67 Å]. Bi2 has 6 O at 2.17 to 2.67 Å [2 more O at 3.12 to 3.20 Å]. Zn has 4 O (2 at 1.93, 1 at 1.94 and 1 at 1.95 Å) [ZnO₄ tetrahedron, angles 102 to 120°]. B1 has 4 O at 1.46 to 1.51 Å. B2 has 3 O (2 at 1.35 and 1 at 1.41 Å). O1 and O2 have 2 B at 1.41 to 1.47 Å (129 to 145° apart) and 2 Bi at 2.67 to 2.76 Å. O3 has 1 B at 1.46 Å and 2 Bi at 2.28 and 2.41 Å. O4 has 1 B at 1.50 Å, 1 Zn at 1.93 Å (B–O–Zn 125°) and 1 Bi at 2.17 Å. O5 has 1 B at 1.51 Å, 1 Zn at 1.94 Å (B–O–Zn 122°) and 2 Bi at 2.25 and 2.69 Å. O6 has 1 B at 1.35 Å and 3 Bi (1 at 2.33, 1 at 2.51 and 1 at 3.03 Å). O7 has 1 B at 1.35 Å, 1 Zn at 1.95 Å (B–O–Zn 120°) and 1 Bi at 2.51 Å. O8 has 1 Zn at 1.93 Å and 2 Bi at 2.15 and 2.17 Å. The shortest Bi–B distance is 3.04 Å, Bi–Zn 3.51 Å and Bi–Bi 3.71 Å.", "Formation energy: −1.976 eV per atom, from rhombohedral Bi (space group R-3m), hcp Zn (space group P6_3/mmc), α-rhombohedral B (space group R-3m) and O₂ molecules.", "Magnetism: no moments survive from a start with parallel spins.", "Band gap (r²SCAN+D4): 2.96 eV, indirect, from Γ to the zone-boundary point k = (0, 0, 0.5). The least direct gap is 3.16 eV, at the zone-boundary point k = (0, 0, 0.5). Spin–orbit coupling, which is left out, may narrow this gap. In our tests on 266 insulators with bismuth, pooled over methods from PBE and r²SCAN to hybrids and G₀W₀, it took 0.45 eV off the gap in the median, and up to 1.7. Here k is in the reciprocal axes of the conventional cell."]}, "run_times": {"this_calculation": ["The learned potential PET-MAD, first guess at the structure, which DFT may not use (48 atoms): 22 s on 4 vCPUs (AMD EPYC).", "r²SCAN+D4 single point, 2 runs (48 atoms): 19 s (72 k-points) and 72 s (16 k-points, spin-polarised) on 16 vCPUs (AMD EPYC).", "r²SCAN+D4 relaxation (48 atoms, 16 k-points, 10 steps): 84 s on 16 vCPUs (AMD EPYC).", "r²SCAN+D4 single point with band energies, 2 runs (48 atoms, 24 k-points): 43 s (bands at 16 k-points) and 55 s (bands at 54 k-points) on 16 vCPUs.", "Together these used 74 vCPU-minutes."]}}